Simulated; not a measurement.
{"formula": "Sr2FeO3I", "space_group": "P4/nmm", "property": "altermagnetism and spin splitting", "method": {"name": "r²SCAN+U+rVV10 (U = 2.5 eV on Fe)", "program": "dft", "known_error": "Its classing of a given order agreed with a second analysis for all 137 antiferromagnets in our tests, so it is as sure as the calculated order and structure."}, "notes": ["In the calculated order, spins are opposed in all of the Fe–Fe pairs at 3.96 Å and in none at 5.60 Å. The real crystal's pattern can be another.", "The values leave out spin–orbit coupling.", "The remaining notes are on the crystal's structure and ground state.", "In our tests on oxides, the gap in r²SCAN with a U missed measured ones by 0.5 eV on average, and was about as often too wide as too narrow.", "With spin–orbit coupling a gap in r²SCAN+U+rVV10 is usually too narrow, so it needn't be nearer the real one than the gap without.", "r²SCAN+U+rVV10 can choose the wrong magnetic order, or give one to a crystal that really has none."], "caution": "The crystal's structure or ground state is in some doubt; see the notes after the results.", "structure": {"origin_choice": 2, "cell": {"a": 3.956, "c": 16.45}, "sites": [["Sr", "2c", 0.25, 0.25, 0.0833], ["Sr", "2c", 0.25, 0.25, 0.2961], ["Fe", "2c", 0.25, 0.25, 0.8208], ["O", "2c", 0.25, 0.25, 0.9357], ["O", "4f", 0.75, 0.25, 0.1986], ["I", "2c", 0.25, 0.25, 0.5973]], "relaxed_in": "r²SCAN+U+rVV10 (U = 2.5 eV on Fe)", "starting_structure": "a calculated one from the Open Quantum Materials Database"}, "values": {"is_altermagnet": false, "largest_spin_moment_within_a_sphere_μB": 3.76}, "ground_state": {"method": "r²SCAN+U+rVV10", "program": "dft", "energy_above_hull_meV_per_atom": 0, "magnetic_order": "antiferromagnetic"}, "notes_on_the_results": {"notes": ["It isn't an altermagnet, since a translation takes one spin's atoms to the other's, which makes the two spins' bands the same at every k-point. None of the orders that were searched is one.", "The remaining notes are on the crystal's structure and ground state.", "The ground state's band edges weren't searched for again with spin–orbit coupling, so its gap with that may be too wide."]}}